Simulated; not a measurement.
{"formula": "K2UI2Cl4", "space_group": "C2/m", "property": "Bader charges", "method": {"name": "r²SCAN+U (U = 1 eV on uranium), with Bader's analysis of the density", "program": "our DFT code", "known_error": "In our tests on over 100 crystals, our DFT code's and VASP's mean charges of an element differed by 0.01 e in the median, and by about 0.3 e at most, in perchlorates, where our DFT code's match a calculation with all the electrons."}, "notes": ["A Bader charge is not an oxidation state: in a salt it's usually smaller, and in an alloy it also counts how the atoms share the space.", "Our own script averages the atoms' charges, and gives any maximum of the density on a bond between two like atoms of a non-metal or metalloid to those atoms.", "The values leave out spin–orbit coupling.", "The remaining notes are on the crystal's structure and ground state.", "The ground state's moments on uranium are the spins alone, without the orbital moments that spin–orbit coupling brings. The real moments on uranium, and their order, may be quite different, or they may vanish.", "In our tests on UO₂, CeO₂ and CeF₃, the gap in r²SCAN+U was about 1 to 3 eV too narrow (against the measured gaps in Chen and Kaltsoyannis, J. Phys. Chem. C 126, 11426, 2022; Lukens et al., Chemical Science, 2023; and Itoh et al., Journal of Luminescence, 2009).", "With spin–orbit coupling a gap in r²SCAN+U is usually too narrow, so it needn't be nearer the real one than the gap without.", "r²SCAN+U can choose the wrong magnetic order, or give one to a crystal that really has none."], "caution": "The crystal's structure or ground state is in some doubt; see the notes after the results.", "structure": {"cell": {"a": 13.416, "b": 7.419, "c": 8.12, "beta": 123.46}, "sites": [["K", "4i", 0.2462, 0, 0.79], ["U", "2a", 0, 0, 0], ["I", "4i", 0.2574, 0, 0.3602], ["Cl", "8j", 0.0631, 0.2463, 0.844]], "relaxed_in": "r²SCAN+U (U = 1 eV on uranium)", "starting_structure": "a calculated one from the Alexandria database"}, "values": {"mean_charges_e": {"K": 0.88, "U": 2.31, "I": -0.64, "Cl": -0.7}, "mean_basin_volumes_Å3": {"K": 23.3, "U": 19.7, "I": 55.2, "Cl": 35.6}}, "ground_state": {"method": "r²SCAN+U", "program": "our DFT code", "energy_above_hull_meV_per_atom": 9, "magnetic_order": "ferromagnetic", "kind_of_order_is_decided_in_this_method": false}, "notes_on_the_results": {"notes": ["The basins leave out 5% of the cell, where the density is under 0.001 electrons per bohr³.", "The remaining notes are on the crystal's structure and ground state.", "The magnetic order is undecided, since the lowest states are too close to rank with confidence. The spins lie 7.4 Å or more apart and hardly couple, so they would be paramagnetic at all but the lowest temperatures.", "The gap depends on the order: in r²SCAN+U and on the same k-points, another state, with opposed spins and no net moment, has a gap that is 0.08 eV wider."]}, "run_times": {"this_property": ["Our DFT code, r²SCAN+U single point with Bader charges (9 atoms, 128 k-points, spin-polarised): 49 s on 16 vCPUs (Intel Xeon)."]}}